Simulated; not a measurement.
{"formula": "CaFeO3", "space_group": "P2_1/c", "property": "magnetic ground state among collinear orders", "method": {"name": "r²SCAN", "program": "dft", "known_error": "On oxides and halides that come out as metals without a U in our tests, it told rightly whether a magnet has a net moment or is an antiferromagnet in 25 of 44, and gave moments to 32 of 38 that have no magnetic order. Its competing phases and elements may have used any of our builds. Put on one zero, their energies agreed within 0.13 meV per atom in nine of ten, but about one magnetic run in fifty ended in another state."}, "notes": ["The moments are spins alone, and a site's is that within a sphere whose radius is about 0.4 of its atom's shortest bond.", "A label such as Fe1 counts that element's sites, in the structure's order.", "The measured crystal that matches it was made under high pressure, and may be only metastable at normal pressure.", "Plain r²SCAN's moments in the antiferromagnetic metals that we tested were about right where the measured ones are large, but 1 to 2 μB too high where those are about 2 μB or less. Plain r²SCAN also gives moments, small or large, to many metals that have no magnetic order.", "Without a U, r²SCAN can turn an insulating oxide or halide with moments into a metal."], "caution": "Some of these results are doubtful; see the notes after them.", "values": {"magnetic_order": "antiferromagnetic", "kind_of_order_is_decided_in_this_method": false, "net_moment_μB_per_formula_unit": 0.0, "site_moments_μB": {"Fe1": [2.84, -2.84], "Fe2": [3.45, -3.45], "O1": [0.14, -0.14], "O2": [0.14, -0.14], "O3": [0.09, -0.09, 0.0]}, "list_of_orders": [{"order": "parallel spins", "energy_meV_per_magnetic_atom": 0}, {"order": "the ground state's order (spins opposed in 1/6 of the Fe1–Fe2 pairs at 3.75 Å, 2/5 of the Fe1–Fe1 pairs at 5.30 Å and none at 5.33 Å)", "energy_meV_per_magnetic_atom": 1.5}, {"order": "spins opposed in 1/3 of the Fe1–Fe2 pairs at 3.75 Å, 2/5 of the Fe1–Fe1 pairs at 5.30 Å and all at 5.33 Å", "energy_meV_per_magnetic_atom": 9.9}, {"order": "spins opposed in all of the Fe1–Fe2 pairs at 3.75 Å, none of the Fe1–Fe1 pairs at 5.30 Å and none at 5.33 Å", "energy_meV_per_magnetic_atom": 219}]}, "structure": {"cell": {"a": 5.291, "b": 5.331, "c": 9.162, "beta": 125.28}, "sites": [["Ca", "4e", 0.2427, 0.0374, 0.75], ["Fe", "2a", 0, 0, 0], ["Fe", "2d", 0.5, 0, 0.5], ["O", "4e", 0.1761, 0.2179, 0.4652], ["O", "4e", 0.2471, 0.7116, 0.4654], ["O", "4e", 0.3121, 0.0117, 0.2451]], "relaxed_in": "r²SCAN", "starting_structure": "a calculated one from the Materials Project"}, "measured": ["The measured magnetic order is antiferromagnetic, in an incommensurate pattern, at 15 K, by neutron diffraction, on a powder (Woodward et al., Physical Review B, 2000).", "The measured ordered moment of its Fe atoms is 3.5 μB, the larger of two Fe moments, in a spiral model, at 15 K, by neutron diffraction, on a powder (Woodward et al., Physical Review B, 2000).", "A real order can be non-collinear, or repeat over a longer distance than any of the few arrangements that are calculated.", "An ordered moment that is measured by neutrons includes the orbital part, and in an antiferromagnet is lowered by zero-point fluctuations of the spins, while a calculated one is the spin within a sphere."], "ground_state": {"method": "r²SCAN", "program": "dft", "energy_above_hull_meV_per_atom": 0}, "notes_on_the_results": {"notes": ["By their coarse meshes of k-points, the list's energies can be several meV off.", "In r²SCAN+U the crystal comes out ferromagnetic instead.", "The crystal's structure is within 0.1 Å of space group Pnma.", "Learned potentials relaxed some other structures of this formula and put them higher, and DFT didn't calculate them, so one may still be lower.", "The magnetic order is undecided, since the lowest states are too close to rank with confidence. One of them has a net moment of 3.9 μB per formula unit, and the values are for another. Spins are opposed in half of the Fe1–Fe2 pairs at 3.74 Å and in none at 3.76 Å. The spins form (001) layers 3.7 Å apart, two up and two down. The pairs that O bridges at over 140° are Fe–O–Fe at 3.74 Å (158°), half opposed; and Fe–O–Fe at 3.76 Å (158°), all parallel.", "This is the lowest state found from 26 collinear starts. The list's distances and energies, per Fe, are from rougher runs with fewer k-points, on the structure relaxed from parallel spins. With the two compared states relaxed and with the full k-points, this state lies 2.1 meV per Fe below parallel spins. The list leaves out further states, from +11.3 up.", "By our own fit to the orders' energies, the couplings compete. So a non-collinear order, which this search leaves out, is likely to be lower.", "In its magnetic order, a distortion shifts atoms by up to 0.02 Å, which is averaged out in the structure that is given."]}}